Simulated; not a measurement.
{"formula": "RbHgMnBr5", "space_group": "C2/c", "property": "electric field gradients and quadrupole couplings", "method": {"name": "r²SCAN+U+rVV10 (U = 1.7 eV on Mn)", "program": "dft", "known_error": "These runs use the DFT code's usual PAW data, as the ground state did."}, "notes": ["The gradients are for atoms at rest. Vzz is the tensor's principal value of largest size. A coupling is the size of eQVzz/h, for the isotope's tabulated quadrupole moment Q (Stone, IAEA, INDC(NDS)-0833, 2021). A site's number counts its element's sites in the structure's order.", "Spin–orbit coupling is left out, which can move the gradients at and beside Hg. In our tests it moved some heavy elements' by next to nothing, and Bi's in Bi₂Se₃ by over half.", "We haven't compared a gradient at Hg with measurement, so the known error doesn't cover it.", "The gradients are those of the magnetic state, whose order, uneven filling of the orbitals or slight distortion can give a site a gradient or an asymmetry that the structure's symmetry forbids. Where it makes a site's atoms differ, the largest is given. An NQR line leaves out the hyperfine field of that order, which would split it.", "The remaining notes are on the crystal's structure and ground state.", "In our tests on five chlorides and bromides, the gap in r²SCAN with a U was up to 1.5 eV too narrow.", "r²SCAN+U+rVV10 can choose the wrong magnetic order, or give one to a crystal that really has none."], "caution": "Some of these results are doubtful; see the notes after them.", "values": {"sites": {"Rb": {"Vzz_1e21_V_per_m2": 2.74, "asymmetry": 0.59, "isotope": "87Rb", "quadrupole_coupling_size_MHz": 8.86, "highest_NQR_line_MHz": 4.68}, "Hg": {"Vzz_1e21_V_per_m2": -20.7, "asymmetry": 0.36, "Vzz_axis": "towards a neighbouring Br", "isotope": "201Hg", "quadrupole_coupling_size_MHz": 194, "highest_NQR_line_MHz": 99.1}, "Mn": {"Vzz_1e21_V_per_m2": -1.31, "asymmetry": 0.86, "isotope": "55Mn", "quadrupole_coupling_size_MHz": 10.4, "highest_NQR_line_MHz": 2.82}, "Br1": {"Vzz_1e21_V_per_m2": 37.5, "asymmetry": 0.73, "isotope": "79Br", "quadrupole_coupling_size_MHz": 280, "highest_NQR_line_MHz": 152}, "Br2": {"Vzz_1e21_V_per_m2": 17.2, "asymmetry": 0.65, "isotope": "79Br", "quadrupole_coupling_size_MHz": 129, "highest_NQR_line_MHz": 68.7}, "Br3": {"Vzz_1e21_V_per_m2": 17.0, "asymmetry": 0.54, "isotope": "79Br", "quadrupole_coupling_size_MHz": 127, "highest_NQR_line_MHz": 66.6}}}, "structure": {"cell": {"a": 9.337, "b": 12.742, "c": 9.562, "beta": 110.82}, "sites": [["Rb", "4e", 0, 0.3568, 0.25], ["Hg", "4a", 0, 0, 0], ["Mn", "4e", 0, 0.6838, 0.25], ["Br", "4e", 0, 0.0861, 0.25], ["Br", "8f", 0.1253, 0.2048, 0.6112], ["Br", "8f", 0.1821, 0.4269, 0.9555]], "relaxed_in": "r²SCAN+U+rVV10 (U = 1.7 eV on Mn)", "starting_structure": "a calculated one from the Alexandria database"}, "ground_state": {"method": "r²SCAN+U+rVV10", "program": "dft", "energy_above_hull_meV_per_atom": 59, "magnetic_order": "antiferromagnetic"}, "notes_on_the_results": {"notes": ["Where the asymmetry is near 1, Vzz's sign and axis say little."]}, "run_times": {"this_property": ["r²SCAN+U+rVV10 single point with electric field gradients (32 atoms, 48 k-points, spin-polarised): 70 s on 16 vCPUs (Intel Xeon)."]}}